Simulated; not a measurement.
{"material": "amorphous SiO₂/largely crystalline HfO₂ with an oxide layer of Ce", "family": "dipole layers between amorphous silica and largely crystalline hafnia", "design": {"dopant": "Ce", "codopant": null, "share": 50}, "added_cations_1e14_per_cm2": {"Ce": 7.26}, "method": "Learned potentials made this structure. NEP89 quenched the two films, and PET-MAD relaxed them, and then, with every mass set to 25 u, melted the middle of the stack at 5000 K, held it at 3200 K for 4.5 ps, cooled it to 1400 K in 9 ps and then to 100 K, and relaxed it. r²SCAN at 500 eV (PAW, Γ point, dipole correction) then relaxed it for up to 12 steps, towards 0.12 eV/Å. Atoms tagged 0 stayed where the potentials put them, and those tagged 2 moved as one body. The undoped stacks' and crystalline oxides' values were calculated beforehand in the DFT code, with the same PAW files. A threshold shift is the vacuum step of a blank, which is the same stack with a layer of HfO₂, less this stack's.", "check_against_measurements": "This method missed its check: for six elements, differences between mean shifts were 0.32 V off, where 0.25 was allowed and predicting no change gives 0.44. That supports a large change's direction, and not its size. The other quantities are unchecked. No measured shift was compared for Ce.", "limits": "There is no silicon channel, gate metal or fixed charge, and the layer was put at the interface by hand. The potentials have no explicit long-range electrostatics. PET-MAD's energies favour large dipoles more than r²SCAN's do, so it probably exaggerates differences between layers. The slab's free faces can set its gap. The melt's height is fixed by an assumed volume for each oxide, which the added thickness mostly repeats.", "note": "This is one small glass. Its step scatters from glass to glass by 0.6 to 1.2 V, depending on the layer, so only the mean of many is a prediction. A state's shares are as the DFT code divides it among the atoms, and another division would give other shares.", "zero_of_the_shifts": "The blank only adds HfO₂ to HfO₂, which should shift nothing, yet its vacuum step lies 0.26 ± 0.05 V from that of the stack with no layer, for an unknown cause. So the zero of these shifts is unsure by about that much, and those from the blank were mostly more negative than the measured ones.", "threshold_shift_of_all_cells_V": {"mean": -0.481, "standard_error": 0.057, "cells": 124, "mean_from_the_stack_with_no_layer": -0.22}, "r2SCAN": {"vacuum_step_hafnia_less_silica_eV": -1.461, "slab_gap_eV": 1.425, "highest_filled_state_shares": {"O": 0.95, "Si": 0.0, "Hf": 0.05, "Ce": 0.01}, "lowest_empty_state_shares": {"O": 0.04, "Si": 0.0, "Hf": 0.0, "Ce": 0.96}, "threshold_shift_V": 0.29, "largest_force_left_eV_per_angstrom": 0.684, "dopants": {"Ce": {"effective_coordination_number": 4.94, "oxygen_bond_angstrom": 2.229, "share_of_its_oxygens_on_Si": 0.44, "share_of_its_oxygens_on_Hf": 0.58}}, "Si_O_Si_bridges": 38, "oxygens_on_one_Si": 20, "O_O_bonds": 0}, "structure_from_the_learned_potentials": {"cell_angstrom": [10.5, 10.5, 29.0], "elements": "O O O O O Si Si O O O O O O O Si O O Si O O O Si Si Si Si O O Si O O O Si O Si O O O O O O O Si O O O Si O Si O O Si Si O O Si O Si O O Si Si O O O Si O Si O O Si O Si Hf Hf Hf Hf Hf O O O O Hf O O Hf O Hf Hf Hf O O O O Hf O Hf O O O O O O O O O O O O O O O Hf Hf O Hf O Hf O O O Hf O Hf O O O O Hf O Hf O Hf Hf Hf O O O O O O O O O Hf Ce O O O O O O Ce O O O Ce Ce O O O Ce Ce Ce O O O Ce O", "tags": "111011110011111000011110100010110000011011011000010000010010110001100001212121212122212122111222111222212211211212212212111122111111212212212211111111111111111111111111", "positions_angstrom": [[6.455, 4.556, 11.122], [4.441, 7.598, 13.503], [2.137, 4.783, 9.882], [6.349, 4.383, 5.563], [6.55, 8.888, 9.147], [4.887, 4.753, 15.102], [2.914, 5.655, 11.025], [8.457, 6.452, 10.997], [3.03, 7.819, 5.916], [0.044, 4.913, 8.294], [10.324, 0.383, 9.639], [10.237, 7.934, 12.21], [1.899, 6.421, 12.059], [3.683, 1.405, 18.246], [5.358, 8.633, 17.147], [4.617, 9.996, 6.084], [5.6, 1.878, 5.57], [1.66, 4.864, 8.35], [2.139, 3.711, 7.318], [5.553, 4.749, 13.616], [3.788, 4.472, 11.774], [9.003, 8.005, 11.156], [2.576, 9.911, 8.705], [7.954, 4.515, 5.828], [6.907, 6.049, 10.669], [3.749, 8.804, 8.265], [10.024, 2.492, 7.249], [2.183, 3.877, 5.697], [4.169, 2.271, 9.939], [4.959, 3.397, 7.643], [5.409, 2.413, 12.398], [10.032, 1.722, 10.537], [3.728, 3.622, 5.267], [8.817, 10.15, 5.964], [9.662, 0.844, 5.232], [1.021, 2.878, 5.102], [1.15, 9.013, 8.262], [3.243, 5.16, 15.024], [6.549, 6.356, 9.11], [2.187, 6.271, 7.755], [6.488, 4.563, 18.169], [1.799, 4.9, 15.828], [5.723, 0.973, 8.042], [9.541, 8.401, 9.681], [3.069, 0.878, 8.04], [6.803, 7.678, 8.115], [1.872, 5.429, 5.288], [10.202, 9.527, 8.746], [5.679, 7.827, 6.946], [5.272, 9.914, 18.098], [5.149, 3.364, 6.015], [10.038, 2.383, 5.621], [9.385, 9.998, 7.465], [8.171, 4.303, 7.443], [5.798, 0.552, 6.46], [1.731, 6.301, 16.759], [9.48, 3.697, 8.191], [8.848, 3.365, 5.081], [0.992, 2.073, 11.156], [4.233, 8.568, 6.75], [1.117, 7.563, 12.921], [9.368, 2.956, 9.638], [7.244, 10.468, 6.08], [8.555, 5.945, 5.311], [9.135, 7.288, 6.03], [2.443, 1.177, 13.562], [4.415, 1.93, 8.413], [8.223, 7.359, 7.389], [0.26, 7.228, 6.208], [1.817, 6.752, 6.244], [8.934, 8.699, 5.229], [5.328, 4.005, 12.175], [1.014, 1.351, 23.482], [6.704, 2.689, 16.886], [3.608, 3.101, 22.397], [10.191, 8.437, 19.591], [8.856, 6.601, 22.374], [1.297, 5.466, 19.454], [2.492, 4.85, 22.102], [9.27, 6.741, 20.228], [7.737, 4.852, 22.09], [2.78, 10.096, 18.316], [4.979, 3.105, 23.871], [7.421, 10.095, 23.907], [6.273, 1.349, 23.494], [6.641, 7.75, 17.644], [3.609, 6.603, 22.395], [10.051, 3.071, 16.316], [8.854, 10.101, 22.373], [2.165, 3.098, 23.919], [8.906, 3.179, 20.265], [9.338, 5.882, 17.736], [10.396, 1.331, 15.304], [6.274, 4.851, 23.491], [10.223, 3.1, 23.849], [1.018, 4.848, 23.484], [10.444, 3.399, 18.204], [5.307, 10.209, 12.001], [10.279, 9.12, 15.242], [5.018, 1.357, 21.912], [5.019, 8.351, 21.91], [7.422, 6.601, 23.905], [2.164, 6.601, 23.911], [1.634, 8.396, 19.072], [7.738, 8.35, 22.087], [10.265, 1.354, 21.892], [6.466, 1.974, 18.666], [1.854, 3.408, 16.462], [10.266, 8.355, 21.894], [2.445, 9.842, 16.174], [0.219, 4.815, 15.368], [6.275, 8.348, 23.489], [7.456, 5.874, 17.021], [7.422, 3.102, 23.907], [1.017, 8.352, 23.482], [3.752, 4.922, 18.295], [3.607, 10.104, 22.394], [4.978, 10.104, 23.866], [9.029, 1.426, 17.645], [2.163, 10.102, 23.915], [1.306, 10.474, 14.69], [6.533, 10.219, 20.422], [5.14, 1.097, 19.762], [9.358, 10.153, 20.144], [10.224, 6.602, 23.849], [4.978, 6.602, 23.87], [8.362, 6.87, 15.372], [2.677, 6.615, 18.69], [9.672, 8.499, 17.651], [5.193, 4.901, 19.743], [3.69, 10.082, 20.2], [9.946, 4.863, 19.645], [8.855, 3.102, 22.374], [10.043, 1.589, 19.587], [2.49, 1.353, 22.099], [10.266, 4.849, 21.896], [5.312, 8.814, 15.562], [2.493, 8.355, 22.101], [5.016, 4.856, 21.911], [1.166, 0.702, 18.644], [10.222, 10.107, 23.848], [7.737, 1.35, 22.096], [6.11, 7.054, 11.684], [10.194, 7.157, 16.087], [6.657, 7.725, 13.866], [1.922, 8.953, 13.333], [7.269, 1.297, 15.546], [6.577, 6.354, 20.118], [2.862, 10.032, 10.302], [1.089, 2.849, 20.264], [3.782, 6.828, 10.363], [7.138, 0.597, 12.614], [4.216, 3.079, 20.241], [8.862, 1.37, 11.655], [7.898, 9.0, 11.785], [6.175, 8.325, 20.008], [4.9, 8.619, 10.574], [3.967, 6.598, 20.235], [3.891, 7.927, 17.518], [7.561, 9.551, 14.286], [3.307, 7.774, 15.081], [2.35, 3.085, 18.709], [8.684, 10.35, 16.203], [8.184, 3.928, 16.233], [5.675, 6.039, 15.736], [5.114, 3.399, 15.912], [3.091, 1.53, 11.658], [1.029, 6.964, 14.435]]}, "structure_after_r2SCAN": {"cell_angstrom": [10.5, 10.5, 29.0], "elements": "O O O O O Si Si O O O O O O O Si O O Si O O O Si Si Si Si O O Si O O O Si O Si O O O O O O O Si O O O Si O Si O O Si Si O O Si O Si O O Si Si O O O Si O Si O O Si O Si Hf Hf Hf Hf Hf O O O O Hf O O Hf O Hf Hf Hf O O O O Hf O Hf O O O O O O O O O O O O O O O Hf Hf O Hf O Hf O O O Hf O Hf O O O O Hf O Hf O Hf Hf Hf O O O O O O O O O Hf Ce O O O O O O Ce O O O Ce Ce O O O Ce Ce Ce O O O Ce O", "tags": "111011110011111000011110100010110000011011011000010000010010110001100001212121212122212122111222111222212211211212212212111122111111212212212211111111111111111111111111", "positions_angstrom": [[6.529, 4.416, 10.905], [4.533, 7.545, 13.163], [2.186, 4.678, 9.856], [6.349, 4.383, 5.563], [6.534, 8.818, 9.223], [5.022, 4.815, 14.851], [3.086, 5.531, 10.916], [8.558, 6.233, 10.768], [3.03, 7.819, 5.916], [0.044, 4.913, 8.294], [10.315, 0.374, 9.657], [10.498, 7.622, 11.873], [2.176, 6.295, 12.012], [3.938, 1.54, 17.9], [5.536, 8.78, 16.669], [4.617, 9.996, 6.084], [5.6, 1.878, 5.57], [1.66, 4.864, 8.35], [2.139, 3.711, 7.318], [5.746, 4.799, 13.388], [3.905, 4.312, 11.669], [9.129, 7.748, 11.041], [2.591, 9.91, 8.712], [7.954, 4.515, 5.828], [6.979, 5.918, 10.479], [3.749, 8.804, 8.265], [10.024, 2.492, 7.249], [2.183, 3.877, 5.697], [4.304, 2.258, 9.94], [4.959, 3.397, 7.643], [5.558, 2.351, 12.376], [9.929, 1.715, 10.518], [3.728, 3.622, 5.267], [8.817, 10.15, 5.964], [9.662, 0.844, 5.232], [1.021, 2.878, 5.102], [1.15, 9.013, 8.262], [3.389, 5.22, 14.711], [6.566, 6.271, 8.963], [2.187, 6.271, 7.755], [6.581, 4.37, 17.769], [1.948, 4.931, 15.525], [5.723, 0.973, 8.042], [9.487, 8.384, 9.608], [3.066, 0.906, 8.08], [6.803, 7.678, 8.115], [1.872, 5.429, 5.288], [10.202, 9.527, 8.746], [5.679, 7.827, 6.946], [5.291, 9.999, 17.674], [5.149, 3.364, 6.015], [10.038, 2.383, 5.621], [9.385, 9.998, 7.465], [8.171, 4.303, 7.443], [5.798, 0.552, 6.46], [1.922, 6.286, 16.519], [9.48, 3.697, 8.191], [8.848, 3.365, 5.081], [0.868, 2.149, 11.144], [4.233, 8.568, 6.75], [1.312, 7.464, 12.719], [9.294, 2.946, 9.619], [7.244, 10.468, 6.08], [8.555, 5.945, 5.311], [9.135, 7.288, 6.03], [2.586, 1.15, 13.404], [4.439, 1.938, 8.397], [8.223, 7.359, 7.389], [0.26, 7.228, 6.208], [1.817, 6.752, 6.244], [8.934, 8.699, 5.229], [5.472, 3.92, 12.036], [1.318, 1.457, 23.111], [6.836, 2.728, 16.434], [3.913, 3.207, 22.026], [10.486, 8.461, 19.316], [9.161, 6.707, 22.002], [1.479, 5.785, 19.2], [2.796, 4.955, 21.73], [9.454, 6.814, 19.912], [8.041, 4.958, 21.718], [3.024, 10.217, 17.966], [5.284, 3.211, 23.499], [7.726, 10.201, 23.536], [6.578, 1.455, 23.122], [6.973, 8.162, 17.068], [3.914, 6.708, 22.023], [10.187, 3.056, 16.008], [9.159, 10.206, 22.002], [2.47, 3.204, 23.547], [9.125, 3.251, 19.908], [9.47, 5.879, 17.483], [10.537, 1.274, 15.012], [6.578, 4.956, 23.119], [10.528, 3.206, 23.478], [1.322, 4.954, 23.113], [10.688, 3.495, 17.856], [5.701, 9.852, 12.216], [10.436, 9.064, 15.017], [5.323, 1.463, 21.54], [5.323, 8.457, 21.539], [7.727, 6.707, 23.534], [2.468, 6.707, 23.539], [1.937, 8.562, 18.739], [8.042, 8.456, 21.715], [10.57, 1.46, 21.521], [6.753, 1.763, 18.095], [2.053, 3.424, 16.102], [10.571, 8.461, 21.523], [2.594, 9.837, 15.924], [0.35, 4.857, 15.12], [6.58, 8.454, 23.118], [7.513, 5.995, 16.974], [7.726, 3.208, 23.536], [1.322, 8.458, 23.11], [3.938, 5.014, 17.989], [3.911, 10.21, 22.022], [5.282, 10.21, 23.494], [9.355, 1.432, 17.333], [2.467, 10.207, 23.543], [1.413, 10.424, 14.459], [6.824, 10.293, 19.936], [5.404, 1.233, 19.365], [9.677, 10.213, 19.782], [10.529, 6.708, 23.477], [5.282, 6.708, 23.499], [8.464, 6.845, 15.173], [2.919, 6.75, 18.357], [9.894, 8.482, 17.403], [5.418, 4.981, 19.321], [4.033, 10.182, 19.844], [10.217, 4.926, 19.318], [9.159, 3.208, 22.003], [10.306, 1.68, 19.254], [2.795, 1.459, 21.728], [10.57, 4.955, 21.525], [5.358, 8.965, 15.097], [2.797, 8.46, 21.729], [5.321, 4.961, 21.54], [1.477, 0.906, 18.342], [10.526, 10.212, 23.476], [8.042, 1.456, 21.724], [6.247, 6.932, 11.518], [10.294, 7.062, 15.844], [6.879, 7.742, 13.6], [2.039, 8.905, 13.069], [7.511, 1.422, 15.038], [6.845, 6.448, 18.92], [2.884, 10.053, 10.309], [1.281, 3.098, 19.924], [3.946, 6.666, 10.202], [7.156, 0.768, 12.9], [4.54, 3.163, 19.851], [8.822, 1.35, 11.659], [8.163, 8.605, 11.996], [6.242, 8.486, 19.525], [4.888, 8.544, 10.666], [4.316, 6.744, 19.859], [4.212, 7.875, 17.114], [7.777, 9.545, 14.317], [3.464, 7.756, 14.775], [2.579, 3.154, 18.341], [8.872, 10.247, 16.066], [8.378, 3.929, 15.965], [5.791, 6.074, 15.552], [5.179, 3.395, 15.552], [2.928, 1.694, 11.483], [1.202, 6.941, 14.248]]}, "run_times": ["melt and quench of 2 cells with the learned potential PET-MAD, 64 runs (168 atoms): 2,114 to 5,692 s each on 4 vCPUs (AMD EPYC, Intel Xeon).", "r²SCAN relaxation, 128 runs (168 atoms): 595 to 18,327 s each on 16 vCPUs (AMD EPYC, Intel Xeon).", "HSE06 single point, 4 runs (168 atoms): 548 to 1,435 s each on 16 vCPUs (AMD EPYC, Intel Xeon)."]}